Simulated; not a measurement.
{"formula": "NaAgPtBr6", "space_group": "P-31c", "property": "orbital make-up of the electronic states", "method": {"name": "r²SCAN+rVV10, with Löwdin's projections of the states", "program": "our DFT code", "known_error": "In our tests on 61 crystals, our DFT code and VASP agreed within 0.05 eV on a centre and 1 point on a share nine times in ten, but another choice of orbitals often changes a share by 10 to 60% of itself, and typically moves a centre by 0.1 eV, or by 0.3 for an early metal's d and 0.7 for a metal's p."}, "notes": ["Our DFT code projects the states on free atoms' orbitals, made orthogonal by Löwdin's method, and our own script averages over energy, so counts and shares are approximate.", "A shell's centre is the mean energy of the middle 80% of its filled states, over all its element's atoms, and its marks are the means around their 10% and 90% points. Its count includes its share of the bonds, so a formally empty shell has one too.", "Energies are from the valence-band top, and states are counted down to −12 eV, or −17 for Br 4p. A shell may have gaps between its marks, so its centre is a mean and needn't be a level. Weight in a distant band can pull a mark far out, and the centre too.", "The shares of the highest filled and the lowest empty state are means over any states that are degenerate with them. Those within 0.3 eV can differ, since a flatter band nearby can outweigh that state.", "The rest of the states lies in shells that aren't named, such as most elements' outer s, or in no orbital, as between the atoms. Most metals' empty p shells aren't projected on, so their neighbours' counts and shares take in part of that weight.", "These states are calculated without spin–orbit coupling, which would split Br 4p and Pt 5d.", "The remaining notes are on the crystal's structure and ground state.", "r²SCAN+rVV10 puts Cu's and Ag's filled d levels too high, so such a compound's gap is typically 1 to 2 eV too narrow, and can close."], "values": {"filled_shells": {"Ag 4d": {"electrons_per_atom": 9.9, "centre_eV": -2.39, "lower_mark_eV": -3.5, "upper_mark_eV": -0.8}, "Pt 5d": {"electrons_per_atom": 8.3, "centre_eV": -3.51, "lower_mark_eV": -5.0, "upper_mark_eV": -0.8}, "Br 4p": {"electrons_per_atom": 5.4, "centre_eV": -2.01, "lower_mark_eV": -4.6, "upper_mark_eV": -0.4}}, "shares_within_0.3_eV_of_the_valence_band_top_percent": {"Br 4p": 78, "Ag 4d": 14, "Pt 5d": 7, "the rest": 1}, "shares_within_0.3_eV_of_the_conduction_band_bottom_percent": {"Br 4p": 55, "Pt 5d": 35, "Ag 4d": 1, "the rest": 10}, "shares_of_the_highest_filled_state_percent": {"Br 4p": 72, "Ag 4d": 24, "Pt 5d": 3, "the rest": 1}, "shares_of_the_lowest_empty_state_percent": {"Br 4p": 53, "Pt 5d": 32, "the rest": 14}}, "structure": {"cell": {"a": 6.852, "c": 11.823}, "sites": [["Na", "2c", "1/3", "2/3", 0.25], ["Ag", "2b", 0, 0, 0], ["Pt", "2d", "2/3", "1/3", 0.25], ["Br", "12i", 0.0405, 0.3689, 0.6259]], "relaxed_in": "r²SCAN+rVV10", "starting_structure": "a calculated one from the Alexandria database"}, "ground_state": {"method": "r²SCAN+rVV10", "program": "our DFT code", "energy_above_hull_meV_per_atom": 45, "magnetic_order": "none"}, "run_times": {"this_property": ["Our DFT code, r²SCAN+rVV10 single point with density of states (18 atoms, 75 k-points, 500-point k-mesh for the density of states): 38 s on 16 vCPUs (Intel Xeon)."]}}